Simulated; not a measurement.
{"formula": "NaCu2NbS4", "space_group": "Ama2", "property": "refractive index and optical absorption", "method": {"name": "r²SCAN by independent particles, moved to HSE06's gap, without excitons, local fields, phonons or spin–orbit coupling", "program": "dft", "known_error": "In our tests on 54 crystals with direct gaps over 1.2 eV, it missed the refractive index measured below the gap by 3% on average, while Abbe numbers were about a quarter too high, and absorption near the edge was often only half the measured."}, "notes": ["The onsets share the error of HSE06's gap. In our tests on nine compounds of Cu with an early transition metal, HSE06 was usually too wide, by 0.3 eV on average, and in two such oxides of Ag it was within 0.25.", "Coordinates of k are in the reciprocal axes of the conventional cell.", "The remaining notes are on the crystal's structure and ground state.", "r²SCAN puts Cu's and Ag's filled d levels too high, so such a compound's gap is typically 0.6 to 1.1 eV too narrow, and can close."], "values": {"refractive_index_at_long_wavelengths": 2.33, "electronic_permittivity": 5.41, "refractive_index_at_589_nm": 2.51, "refractive_index_at_589_nm_by_polarisation": {"along a": 2.45, "along b": 2.46, "along c": 2.61}, "birefringence_at_long_wavelengths": 0.136, "birefringence_at_589_nm": 0.166, "abbe_number": null, "onset_of_direct_absorption_at_1_per_μm_eV": 2.96, "onset_above_band_gap_eV": 0.26, "onset_of_direct_absorption_at_10_per_μm_eV": 3.2, "direct_absorption_at_589_nm_per_μm": 0, "efficiency_of_an_ideal_solar_cell_0.5_μm_thick_by_direct_absorption_percent": 5.3}, "structure": {"cell": {"a": 7.526, "b": 18.361, "c": 5.542}, "sites": [["Na", "4b", 0.25, 0.171, 0], ["Cu", "4a", 0, 0, 0.0813], ["Cu", "4b", 0.25, 0.3971, 0.0673], ["Nb", "4b", 0.25, 0.3896, 0.5653], ["S", "4b", 0.25, 0.2936, 0.3066], ["S", "4b", 0.25, 0.4958, 0.3324], ["S", "8c", 0.0045, 0.3962, 0.8142]], "relaxed_in": "r²SCAN", "starting_structure": "a calculated one from the Materials Project"}, "ground_state": {"method": "r²SCAN", "program": "dft", "energy_above_hull_meV_per_atom": 24, "magnetic_order": "none"}, "notes_on_the_results": {"notes": ["Every transition is moved up by 0.77 eV, which makes the least direct gap 2.72 eV, as in HSE06. The band gap in HSE06 is 2.69 eV, and without phonons nothing is absorbed between the two.", "The transition across r²SCAN's least direct gap, at the zone-boundary point k = (0, 0.5, 0.5), is forbidden or nearly so: its Kane energy 2|p|²/m is under 0.01 eV. The first transition at that point whose mean Kane energy is 1 eV or more lies 1.58 eV higher.", "The polarisations' onsets lie close together: their spread, from where one reaches 1 per μm to where all do, is 0.08 eV.", "Up to 10 eV, the mean ε₂, smoothed by 0.1 eV, has peaks of 7.8 at 4.3 eV and 5.5 at 6.9 eV.", "The mean index rises by 0.1808 from 656 to 486 nm, for an Abbe number of 8.3, which doesn't count, since the crystal absorbs at or near those wavelengths.", "Sunlight (AM1.5G) offers 4.1 mA/cm² above the band gap of 2.69 eV, of which a film 500 nm thick on a mirror, with no reflection at its front, absorbs 2.4. With only the radiative loss of a perfect absorber with that gap, a film's efficiency would be 5.3%."]}, "run_times": {"this_property": ["HSE06 single point with band energies (16 atoms, 36 k-points, bands at 6 k-points): 33 s on 16 vCPUs (AMD EPYC).", "r²SCAN single point with independent-particle optics (16 atoms, 48 k-points, 165 bands, k·p interpolation between the k-points): 1.9 min on 4 vCPUs (AMD EPYC).", "r²SCAN single point with independent-particle optics (16 atoms, 48 k-points, 1 k-point for the optics, 38 empty bands): 45 s on 4 vCPUs (AMD EPYC).", "Together these used 20 vCPU-minutes."]}}